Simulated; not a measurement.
{"formula": "Mg4RhIrSn2", "space_group": "P-6m2", "property": "relaxed structure and formation energy", "method": {"name": "r²SCAN", "program": "dft", "known_error": "On alloys and other crystals with few anions or none in our tests, it missed measured formation enthalpies by 0.05 eV per atom and volumes by 1.5% on average. Its competing phases and elements may have used one too. Put on one zero, their energies agreed within 0.13 meV per atom in nine of ten, but about one magnetic run in fifty ended in another state."}, "notes": ["A learned potential took the relaxation's first steps, and DFT finished it. No distortion of lower symmetry was looked for, except any that an order of spins or orbitals brings, so the crystal may be unstable against one.", "The values with spin–orbit coupling rest on a further run, with no atom moved. All the others leave it out.", "The hull is built from a list of measured and predicted phases of these elements, in the same method. Most of those were relaxed by a learned potential and then loosely by DFT, which in a few left the potential's cell as it was.", "In our tests the cohesive energies of 22 transition metals missed by 0.4 eV per atom on average, and a compound carries its elements' errors in proportion.", "The states at the Fermi level are averaged over about 0.1 eV.", "A label such as Mg1 counts that element's sites, in the structure's order.", "The formation energy is relative to hcp Mg, fcc Rh, fcc Ir and grey Sn.", "Our list of phases has no other structure of this formula, so none was compared.", "r²SCAN puts grey tin, the reference for Sn, about 0.1 eV per atom too far below white tin, the metal (against the real difference in Mehl et al., arXiv:2010.07168). So a metal's formation energy can be about 0.1 eV too high for each Sn atom, as our fit to measured intermetallics also finds, with a wide scatter. That changes its energy above the hull only where elemental Sn is a competing phase."], "values": {"formation_energy_eV_per_atom": -0.465, "energy_above_hull_meV_per_atom": 0, "cohesive_energy_eV_per_atom": 3.71, "band_gap_eV": 0.0, "states_at_fermi_level_per_eV_per_atom": 0.35, "unenhanced_sommerfeld_coefficient_mJ_per_K2_per_mol_of_atoms": 0.82, "density_g_per_cm3": 6.82, "volume_Å3_per_atom": 19.18, "magnetic_order": "none", "formation_energy_with_spin_orbit_eV_per_atom": -0.459, "band_gap_with_spin_orbit_eV": 0.0, "states_at_fermi_level_with_spin_orbit_per_eV_per_atom": 0.35, "dimensions_of_bonding": 3, "is_polar": false, "nearest_neighbours_Å": {"Ir–Sn": 2.62, "Rh–Sn": 2.62, "Mg–Ir": 2.81, "Mg–Rh": 2.82}, "neighbours": {"Mg1": "1 Rh at 2.82 Å, 4 Mg (3 at 2.93 and 1 at 2.99 Å), 3 Ir at 3.01 Å and 3 Sn at 3.01 Å", "Mg2": "1 Ir at 2.81 Å, 4 Mg (3 at 2.93 and 1 at 3.01 Å), 3 Rh at 3.02 Å and 3 Sn at 3.02 Å", "Rh": "3 Sn at 2.62 Å and 8 Mg (2 at 2.82 and 6 at 3.02 Å)", "Ir": "3 Sn at 2.62 Å and 8 Mg (2 at 2.81 and 6 at 3.01 Å)", "Sn1": "3 Rh at 2.62 Å and 6 Mg at 3.02 Å", "Sn2": "3 Ir at 2.62 Å and 6 Mg at 3.01 Å"}, "lowest_mixture_of_other_formulas": [{"formula": "Mg2IrSn", "space_group": "P6_3/mmc", "share_of_atoms": 0.5, "formation_energy_eV_per_atom": -0.452, "structure_is_from": "OQMD"}, {"formula": "Mg2RhSn", "space_group": "P6_3/mmc", "share_of_atoms": 0.5, "formation_energy_eV_per_atom": -0.479, "structure_is_from": "OQMD"}], "energy_above_that_mixture_meV_per_atom": 0}, "structure": {"cell": {"a": 4.531, "c": 8.628}, "sites": [["Mg", "2g", 0, 0, 0.327], ["Mg", "2h", "1/3", "2/3", 0.1745], ["Rh", "1a", 0, 0, 0], ["Ir", "1d", "1/3", "2/3", 0.5], ["Sn", "1e", "2/3", "1/3", 0], ["Sn", "1f", "2/3", "1/3", 0.5]], "relaxed_in": "r²SCAN", "before_relaxation": {"source": "a calculated one from the Open Quantum Materials Database", "space_group": "P-6m2", "cell": {"a": 4.572, "c": 8.609}, "sites": [["Mg", "2g", 0, 0, 0.325], ["Mg", "2h", "1/3", "2/3", 0.1752], ["Rh", "1a", 0, 0, 0], ["Ir", "1d", "1/3", "2/3", 0.5], ["Sn", "1e", "2/3", "1/3", 0], ["Sn", "1f", "2/3", "1/3", 0.5]]}}, "notes_on_the_results": {"notes": ["The relaxed crystal is itself among the listed phases, one from OQMD.", "No lower state came from starting with parallel or opposed spins."]}, "run_times": {"relaxation_and_ground_state": ["The learned potential PET-MAD, first guess at the structure, which DFT may not use (8 atoms): 12 s on 4 vCPUs (Intel Xeon).", "r²SCAN single point, 6 runs: from 9 s (8 atoms, 256 k-points, light settings) to 45 s (16 atoms, 128 k-points, spin-polarised, light settings) on 4 vCPUs (AMD EPYC), summing to 2.1 min.", "r²SCAN single point, 2 runs (16 atoms, 128 k-points, spin-polarised, light settings): 23 to 25 s each on 16 vCPUs (AMD EPYC).", "r²SCAN relaxation (8 atoms, 320 k-points, 6 steps): 22 s on 4 vCPUs (AMD EPYC).", "r²SCAN relaxation (8 atoms, 726 k-points, 5 steps): 14 s on 16 vCPUs (AMD EPYC).", "r²SCAN single point with band energies (8 atoms, 405 k-points, bands at 147 k-points): 26 s on 4 vCPUs (AMD EPYC).", "r²SCAN single point with density of states (8 atoms, 196 k-points, 1,568-point k-mesh for the density of states): 19 s on 4 vCPUs (AMD EPYC).", "r²SCAN+SOC single point with density of states (8 atoms, 196 k-points, 1,568-point k-mesh for the density of states): 23 s on 16 vCPUs (AMD EPYC).", "Together these used 36 vCPU-minutes."]}}